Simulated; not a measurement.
{"formula": "K3Hg2CdF9", "space_group": "P-3m1", "property": "Bader charges", "method": {"name": "r²SCAN, with Bader's analysis of the density", "program": "our DFT code", "known_error": "In our tests on over 100 crystals, our DFT code's and VASP's mean charges of an element differed by 0.01 e in the median, and by about 0.3 e at most, in perchlorates, where our DFT code's match a calculation with all the electrons."}, "notes": ["A Bader charge is not an oxidation state: in a salt it's usually smaller, and in an alloy it also counts how the atoms share the space.", "Our own script averages the atoms' charges, and gives any maximum of the density on a bond between two like atoms of a non-metal or metalloid to those atoms.", "The values leave out spin–orbit coupling.", "The remaining notes are on the crystal's structure and ground state.", "The gap of a halide in r²SCAN is typically 25 to 35% too narrow, by our tests.", "With spin–orbit coupling a gap in r²SCAN is usually too narrow, so it needn't be nearer the real one than the gap without."], "structure": {"cell": {"a": 6.338, "c": 7.735}, "sites": [["K", "1a", 0, 0, 0], ["K", "2d", "1/3", "2/3", 0.2908], ["Hg", "2d", "1/3", "2/3", 0.8226], ["Cd", "1b", 0, 0, 0.5], ["F", "3e", 0.5, 0, 0], ["F", "6i", 0.1576, 0.8424, 0.674]], "relaxed_in": "r²SCAN", "starting_structure": "a calculated one from the Alexandria database"}, "values": {"mean_charges_e": {"K": 0.92, "Hg": 1.31, "Cd": 1.51, "F": -0.77}, "mean_basin_volumes_Å3": {"K": 22.2, "Hg": 17.6, "Cd": 13.9, "F": 16.9}}, "ground_state": {"method": "r²SCAN", "program": "our DFT code", "energy_above_hull_meV_per_atom": 47, "magnetic_order": "none"}, "run_times": {"this_property": ["Our DFT code, r²SCAN single point with Bader charges (15 atoms, 144 k-points): 15 s on 4 vCPUs (Intel Xeon)."]}}